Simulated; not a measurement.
{"formula": "LiMoO2", "space_group": "R-3m", "property": "electronic permittivity and Born charges", "method": {"name": "HSE06 perturbation theory, with the ions held, on the structure from r²SCAN+U (U = 2.7 eV on Mo), in its magnetic order and averaged over that order's domains", "program": "dft", "known_error": "In our tests of HSE06 on 15 magnetic insulators, beside four in which it gave no value or didn't finish, the electronic permittivity was typically 6% from the measured one, and no crystal's mean error was much over 10%, except in two compounds of Eu, whose values were 20 and 51% too high, but no tested crystal had a moment on a 4d or 5d metal."}, "notes": ["The indices and the reflectance, at normal incidence, hold well below the gap and above the vibrations, and the polarisability is by Clausius and Mossotti's relation. A single permittivity is a mean over directions, and the single index and the reflectance follow from the mean electronic permittivity. The principal indices are listed lowest first, and the birefringence is their spread.", "Tensors have x along a and y in the plane of a and b, and a Born tensor is that of the atom at its site's listed position, with a row for each direction of the field.", "The structure's stability wasn't tested in HSE06.", "The remaining notes are on the crystal's structure and ground state.", "The gap in r²SCAN+U may be too narrow, but a U on Mo or W can also open a gap in a crystal that is really a metal.", "r²SCAN+U can choose the wrong magnetic order, or give one to a crystal that really has none."], "caution": "The crystal's structure or ground state is in some doubt; see the notes after the results.", "structure": {"cell": {"a": 3.057, "c": 15.054}, "sites": [["Li", "3a", 0, 0, 0], ["Mo", "3b", 0, 0, 0.5], ["O", "6c", 0, 0, 0.2474]], "relaxed_in": "r²SCAN+U (U = 2.7 eV on Mo)", "starting_structure": "a calculated one from the Materials Project"}, "values": {"electronic_permittivity": 5.81, "refractive_index": 2.41, "principal_refractive_indices": [1.858, 2.643, 2.643], "birefringence": 0.784, "reflectance_below_the_gap": 0.171, "electronic_polarisability_Å3_per_formula_unit": 5.97, "electronic_permittivity_tensor": [[6.98, 0, 0], [0, 6.98, 0], [0, 0, 3.45]], "born_charges_e": [{"site": "Li", "mean": 1.31, "tensor": [[1.13, 0, 0], [0, 1.13, 0], [0, 0, 1.68]]}, {"site": "Mo", "mean": 2.85, "tensor": [[3.5, 0, 0], [0, 3.5, 0], [0, 0, 1.56]]}, {"site": "O", "mean": -2.08, "tensor": [[-2.32, 0, 0], [0, -2.32, 0], [0, 0, -1.62]]}]}, "ground_state": {"method": "r²SCAN+U", "program": "dft", "energy_above_hull_meV_per_atom": 0, "magnetic_order": "antiferromagnetic"}, "notes_on_the_results": {"notes": ["The remaining notes are on the crystal's structure and ground state.", "The lowest calculated mixture of competing phases rests on the fitted energy of Mo, with which that metal's compounds are usually off by 0.1 eV for each of its atoms, and seldom by over 0.3. Alloys and other metal-rich compounds of Mo are left out in r²SCAN+U, and one of them might lower the mixture.", "In its magnetic order, a distortion strains the crystal by up to 1.1% and shifts atoms by up to 0.08 Å, which is averaged out in the structure that is given.", "A U works against bonds between atoms of Mo or W, and favours moments in their place. In this crystal, atoms of Mo or W have moments, and their polyhedra share edges or faces. Not all such neighbours really bond. But if these do, their moments, their couplings and the gap may be false, and a form with shorter bonds may be more stable. An oxide may also seem much more stable than it is: of 36 with such moments, the U lowered the energy above the hull in 28, and by over 100 meV per atom in 11."]}, "run_times": {"this_property": ["HSE06 single point (16 atoms, 16 k-points, spin-polarised): 38 s on 16 vCPUs (AMD EPYC).", "HSE06 DFPT permittivity and Born charges with their ground state (16 atoms, 16 k-points, further k-points of its own for the field's response, spin-polarised): 2.1 min on 16 vCPUs (AMD EPYC).", "Together these used 45 vCPU-minutes."]}}